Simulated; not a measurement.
{"formula": "Y3Pd8Cu", "space_group": "R3m", "property": "relaxed structure and formation energy", "method": {"name": "r²SCAN", "program": "dft", "known_error": "On alloys and other crystals with few anions or none in our tests, it missed measured formation enthalpies by 0.05 eV per atom and volumes by 1.5% on average. Its competing phases and elements may have used any of our builds. Put on one zero, their energies agreed within 0.13 meV per atom in nine of ten, but about one magnetic run in fifty ended in another state."}, "notes": ["The hull is built from a list of measured and predicted phases of these elements, in the same method. Most of those were relaxed by a learned potential and then loosely by DFT, which in a few left the potential's cell as it was.", "In our tests the cohesive energies of 22 transition metals missed by 0.4 eV per atom on average, and a compound carries its elements' errors in proportion.", "The states at the Fermi level are averaged over about 0.1 eV.", "A label such as Y1 counts that element's sites, in the structure's order.", "The formation energy is relative to hcp Y (ferromagnetic in r²SCAN, unlike the real metal; the moments lower that metal by about 40 meV per Y atom), fcc Pd (ferromagnetic in r²SCAN, unlike the real metal; the moments lower that metal by about 10 meV per Pd atom) and fcc Cu.", "Our list of phases has no other structure of this formula, so none was compared."], "structure": {"cell": {"a": 5.338, "c": 26.244}, "sites": [["Y", "3a", 0, 0, 0], ["Y", "3a", 0, 0, 0.1318], ["Y", "3a", 0, 0, 0.5253], ["Pd", "3a", 0, 0, 0.321], ["Pd", "3a", 0, 0, 0.8212], ["Pd", "9b", 0.1669, 0.8331, 0.4045], ["Pd", "9b", 0.1681, 0.8319, 0.9045], ["Cu", "3a", 0, 0, 0.6482]], "relaxed_in": "r²SCAN", "before_relaxation": {"source": "a guess, made by putting other elements into a known structure and scaling its cell", "space_group": "R3m", "cell": {"a": 5.402, "c": 26.42}, "sites": [["Y", "3a", 0, 0, 0], ["Y", "3a", 0, 0, 0.1299], ["Y", "3a", 0, 0, 0.5177], ["Pd", "3a", 0, 0, 0.3195], ["Pd", "3a", 0, 0, 0.8196], ["Pd", "9b", 0.1664, 0.8336, 0.4039], ["Pd", "9b", 0.1682, 0.8318, 0.9021], ["Cu", "3a", 0, 0, 0.6369]]}}, "values": {"formation_energy_eV_per_atom": -0.67, "energy_above_hull_meV_per_atom": 162, "cohesive_energy_eV_per_atom": 4.76, "band_gap_eV": 0.0, "states_at_fermi_level_per_eV_per_atom": 0.49, "unenhanced_sommerfeld_coefficient_mJ_per_K2_per_mol_of_atoms": 1.15, "density_g_per_cm3": 9.09, "volume_Å3_per_atom": 17.99, "magnetic_order": "none", "dimensions_of_bonding": 3, "is_polar": true, "nearest_neighbours_Å": {"Pd–Pd": 2.65, "Pd–Cu": 2.81, "Y–Pd": 2.93}, "neighbours": {"Y1": "12 Pd (3 at 2.95, 3 at 3.10 and 6 at 3.26 Å), 3 Cu at 3.12 Å and 1 Y at 3.46 Å", "Y2": "12 Pd (6 at 3.11, 3 at 3.14 and 3 at 3.17 Å) and 4 Y at 3.46 Å", "Y3": "12 Pd (6 at 2.93, 3 at 3.24 and 3 at 3.53 Å), 1 Cu at 3.23 Å and 3 Y at 3.46 Å", "Pd1": "6 Pd (3 at 2.66 and 3 at 2.68 Å), 3 Cu at 3.09 Å and 3 Y at 3.10 Å [distorted icosahedron]", "Pd2": "6 Pd at 2.68 Å and 6 Y (3 at 3.14 and 3 at 3.24 Å) [icosahedron]", "Pd3": "6 Pd (4 at 2.67 and 2 at 2.68 Å), 1 Cu at 2.81 Å and 5 Y (2 at 3.11, 2 at 3.26 and 1 at 3.53 Å) [icosahedron]", "Pd4": "6 Pd at 2.65 to 2.69 Å, 4 Y (2 at 2.93, 1 at 2.95 and 1 at 3.17 Å) and 2 Cu at 3.35 Å [distorted icosahedron]", "Cu": "12 Pd (3 at 2.81, 3 at 3.09 and 6 at 3.35 Å) and 4 Y (3 at 3.12 and 1 at 3.23 Å)"}, "lowest_mixture_of_other_formulas": [{"formula": "Y2Pd5Cu", "space_group": "Pbam", "share_of_atoms": 0.667, "formation_energy_eV_per_atom": -0.807, "structure_is_by_analogy": true}, {"formula": "YPd3", "space_group": "Pm-3m", "share_of_atoms": 0.333, "formation_energy_eV_per_atom": -0.883, "structure_is_from": "the Materials Project"}], "energy_above_that_mixture_meV_per_atom": 162}, "notes_on_the_results": {"notes": ["DFT reaches this structure both by itself and after a learned potential has taken the relaxation's first steps. No distortion of lower symmetry was looked for, except any that an order of spins or orbitals brings, so the crystal may be unstable against one.", "No lower state came from starting with parallel spins."]}, "run_times": {"relaxation_and_ground_state": ["The learned potential PET-MAD, first guess at the structure, which DFT may not use (12 atoms): 15 s on 4 vCPUs (AMD EPYC).", "r²SCAN single point, 6 runs (12 atoms): from 11 s (49 k-points, spin-polarised) to 28 s (500 k-points) on 4 vCPUs (AMD EPYC), summing to 1.8 min.", "r²SCAN relaxation, 2 runs (12 atoms): 13 s (500 k-points, 4 steps) and 24 s (196 k-points, 5 steps) on 16 vCPUs.", "r²SCAN relaxation (12 atoms, 64 k-points, 5 steps): 11 s on 4 vCPUs (AMD EPYC).", "r²SCAN single point with band energies (12 atoms, 242 k-points, bands at 98 k-points): 19 s on 16 vCPUs (Intel Xeon).", "Together these used 24 vCPU-minutes."]}}